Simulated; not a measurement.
{"title": "Hydrogen abstraction by a radical, on α-cristobalite SiO₂(101) with 4.9 single silanols per nm²: first Zr(NMe₂)₄ binds at O–H and loses NMe₂ as HNMe₂; and in this step the radical NH₂ takes a hydrogen from the grafted group's NMe₂", "sort": "hydrogen abstraction by a radical", "process": "Steps of this sort occur in a plasma's half-cycle of atomic layer deposition. These molecules and this surface are one of many combinations that were calculated for comparison, and need not be a working process.", "equation": "O–Zr(NMe₂)₃* + NH₂ → O–Zr(NMe₂)₂(NMeCH₂)* + NH₃", "notation": "A star marks what is bound to the surface. The atoms before a grafted atom count the surface's hydrogens that its ligands have taken, and it may be bonded to more. NMe₂ is dimethylamido.", "surface": "α-cristobalite SiO₂(101) with 4.9 single silanols per nm², carrying the product of O–H* + Zr(NMe₂)₄ → O–Zr(NMe₂)₃* + HNMe₂. Its Zr atom is bonded to one O and one OH of the face's own", "molecules": ["Zr(NMe₂)₄, tetrakis(dimethylamido)zirconium (TDMAZ)", "NH₂, amino radical"], "series": [{"series": "on α-cristobalite SiO₂(101) with 4.9 single silanols per nm²: first M(NMe₂)₄ binds at O–H and loses NMe₂ as HNMe₂; and in this step the radical NH₂ takes a hydrogen from the grafted group's NMe₂", "what_changes": "the central atom M", "here": "Zr"}, {"series": "on α-cristobalite SiO₂(101) with 4.9 single silanols per nm²: first ZrL₄ binds at O–H and loses L as HL; and in this step the radical NH₂ takes a hydrogen from the grafted group's L", "what_changes": "the ligand L", "here": "NMe₂"}, {"series": "on α-cristobalite SiO₂(101) with 4.9 single silanols per nm²: first a precursor of Zr binds at O–H and loses NMe₂ as HNMe₂; and in this step the radical NH₂ takes a hydrogen from the grafted group's NMe₂", "what_changes": "the rest of the precursor", "here": "Zr(NMe₂)₄"}, {"series": "on α-cristobalite SiO₂(101) with 4.9 single silanols per nm²: first Zr(NMe₂)₄ binds at O–H and loses NMe₂ as HNMe₂; and in this step the radical R takes a hydrogen from the grafted group's NMe₂", "what_changes": "the radical R", "here": "NH₂"}], "method": {"slab": "The slab was cut from the bulk crystal, with two sheets of tetrahedra. Its lowest layers are held at the bulk's places, and their cut bonds are capped with H. Its top was annealed with the learned potential PET-MAD-S 1.6, and r²SCAN+rVV10 then chose among several forms. The cell has r²SCAN+rVV10's own lattice constants. For this record DFT relaxed all but the 40 held atoms of the slab's 139 (ZrSi₃₂C₆H₃₃N₃O₆₄), in a periodic cell of 12.86 by 12.86 Å at 99° (1.63 nm²) that is 27.5 Å high.", "dft": "Plane-wave PAW DFT in our DFT code, with a cutoff of 540 eV (around which the plane waves fade out), the Γ point alone, Gaussian smearing of 0.01 eV and a dipole correction. Each gas is one molecule in a box, at the same cutoff. Structures were converged on r²SCAN+rVV10's own forces, to 0.03 eV/Å unless a doubt says otherwise, by our optimiser, in which a learned potential only chooses the next point. Each energy is then a single point with a search for lower electronic states, magnetic ones included. The values in HSE06-D3(BJ), rev-vdW-DF2, RPBE and ωB97M-V are such single points on r²SCAN+rVV10's structures, and not those methods' own minima or saddles. RPBE has no dispersion term, so can put a state that dispersion binds, as it does a large adsorbed molecule, far too high.", "search": "The radical was set down by rule at the 2 most open sites, and the path was sought in DFT from there, with no wider search. Each saddle has a negative curvature in DFT, and was followed down on both sides. Another path, or another reaction altogether, may exist.", "zero_point_terms": "They are harmonic, from the vibrations of 8 atoms at and around the reacting bonds, with all the others held. Each is for r²SCAN+rVV10's own states, and needn't suit a method whose value is between others.", "warnings": "The optimiser's points go through the program's interface for dynamics, which can warn of a trajectory's energy whenever the search jumps to an unrelated structure. A real change of electronic state at a given structure shows against its single point, and is then listed as a doubt."}, "known_errors": ["This sort of step hasn't been checked against measurements. Where 17 of our saddles' energies from the gas were set against experiments, mostly for small molecules on silicon and metals, r²SCAN+rVV10 was off by 0.38 eV on average (70% of their mean size), and too low in 16. On the same structures the error was 0.30 eV (55%) in rev-vdW-DF2, 0.28 eV (51%) in RPBE.", "On our structures, mostly of non-metals, VASP's single points repeated 133 of r²SCAN+rVV10's barriers to 0.008 eV on average (1% of their mean size), and 159 reaction energies to 0.012 eV (1%). A finer k-mesh moved such values by under 0.01 eV on average (under 1%), and by 0.17 eV at most.", "Energies are electronic ones, extrapolated to no smearing, with no zero-point, thermal or entropy terms and no spin–orbit coupling. They hold for this slab and coverage, and the slab's size wasn't varied for this case."], "doubts": ["Some of these results are doubtful; see the notes after them."], "reacting_bonds": {"site_and_mechanism": "from a CH₃ bonded to one N", "bonds_to_form": ["N140–H118"], "bonds_to_break": ["C113–H118"]}, "outcome": "One saddle was found on the path. The path's largest rise is from the path's end to the products apart.", "values": [{"quantity": "barrier", "definition": "The energy of the saddle less that of the path's start.", "eV": {"r²SCAN+rVV10": 0.01, "HSE06-D3(BJ)": 0.04, "rev-vdW-DF2": -0.06, "RPBE": -0.02, "ωB97M-V": 0.15}, "agreement": "The slab's 4 methods with dispersion disagree on the sign, and span 0.21 eV.", "zero_point_term_to_add_eV": {"r²SCAN+rVV10": -0.02}}, {"quantity": "saddle's energy from the gas", "definition": "The energy of the saddle less that of the reactants apart. It's negative where the saddle lies below the gas's level.", "eV": null}, {"quantity": "reverse barrier", "definition": "The energy of the saddle less that of the path's end.", "eV": {"r²SCAN+rVV10": 1.03, "HSE06-D3(BJ)": 1.09, "rev-vdW-DF2": 0.99, "RPBE": 0.94, "ωB97M-V": 1.23}, "agreement": "The slab's 4 methods with dispersion span 0.24 eV, or 23% of r²SCAN+rVV10's value.", "zero_point_term_to_add_eV": {"r²SCAN+rVV10": -0.08}}, {"quantity": "largest rise", "definition": "Each method's own largest rise from one state to a later one, between the reactants and the products, among the states that it calculated. In r²SCAN+rVV10 it's from the path's end to the products apart.", "eV": {"r²SCAN+rVV10": 0.15, "HSE06-D3(BJ)": 0.14, "rev-vdW-DF2": 0.13, "RPBE": 0.0, "ωB97M-V": 0.15}, "agreement": "The slab's 4 methods with dispersion span 0.02 eV, or 13% of r²SCAN+rVV10's value.", "zero_point_term_to_add_eV": {"r²SCAN+rVV10": -0.04}}, {"quantity": "adsorption energy", "definition": "The energy of the path's start less that of the reactants apart. It's negative where the gas binds, before it reacts. That state is only where the aimed path led, and no other place was searched.", "eV": {"r²SCAN+rVV10": -0.12, "HSE06-D3(BJ)": -0.08, "rev-vdW-DF2": -0.22, "RPBE": -0.05, "ωB97M-V": -0.02}, "agreement": "The slab's 4 methods with dispersion agree on the sign, and span 0.20 eV, or 167% of r²SCAN+rVV10's value. RPBE, without dispersion, has the same sign as r²SCAN+rVV10.", "zero_point_term_to_add_eV": {"r²SCAN+rVV10": 0.05}}, {"quantity": "reaction energy", "definition": "The energy of the products apart less that of the reactants apart. It's negative where the step releases energy. The surface after was relaxed from this path's end, and may not be in its lowest form.", "eV": {"r²SCAN+rVV10": -1.0, "HSE06-D3(BJ)": -0.99, "rev-vdW-DF2": -1.14, "RPBE": -1.01, "ωB97M-V": -0.96}, "agreement": "The slab's 4 methods with dispersion agree on the sign, and span 0.18 eV, or 18% of r²SCAN+rVV10's value. RPBE, without dispersion, has the same sign as r²SCAN+rVV10.", "zero_point_term_to_add_eV": {"r²SCAN+rVV10": 0.06}}, {"quantity": "reaction energy before anything leaves", "definition": "The energy of the path's end less that of the reactants apart.", "eV": {"r²SCAN+rVV10": -1.14, "HSE06-D3(BJ)": -1.14, "rev-vdW-DF2": -1.26, "RPBE": -1.0, "ωB97M-V": -1.11}, "agreement": "The slab's 4 methods with dispersion agree on the sign, and span 0.15 eV, or 13% of r²SCAN+rVV10's value. RPBE, without dispersion, has the same sign as r²SCAN+rVV10.", "zero_point_term_to_add_eV": {"r²SCAN+rVV10": 0.1}}, {"quantity": "desorption energy of what leaves", "definition": "The energy of the products apart less that of the path's end. It includes the surface's relaxation afterwards, and no barrier to it was searched for.", "eV": {"r²SCAN+rVV10": 0.15, "HSE06-D3(BJ)": 0.14, "rev-vdW-DF2": 0.13, "RPBE": -0.01, "ωB97M-V": 0.14}, "agreement": "The slab's 4 methods with dispersion agree on the sign, and span 0.02 eV, or 13% of r²SCAN+rVV10's value.", "zero_point_term_to_add_eV": {"r²SCAN+rVV10": -0.04}}], "rate_constants": {"about": "log₁₀ of rates in s⁻¹ over one saddle at one site, by harmonic transition-state theory. Each takes its method's energies, and r²SCAN+rVV10's quantum vibrations of the atoms that the zero-point terms cover, with those under 50 cm⁻¹ raised to that. The spread is that of the methods with dispersion. It isn't the whole error, since tunnelling, other paths, anharmonic motion and the other atoms' entropy are left out. None is given where a barrier is too low for the theory, or from a molecule that the method binds by under 3kT. They haven't been checked against measurements, and aren't rates of growth or etching.", "tables": [{"of": "Backwards from the path's end over the saddle. The molecule can desorb instead, so this doesn't rank gases by how readily they react.", "rates": [{"celsius": 100, "log10_per_second": {"r²SCAN+rVV10": -0.6, "HSE06-D3(BJ)": -1.5, "rev-vdW-DF2": null, "RPBE": null, "ωB97M-V": -3.3}}]}]}, "notes": ["A separate search over sites and conformers found no product of this equation alone that lies more than 0.05 eV below this path's."], "states": {"about": "All of these are r²SCAN+rVV10's, unless a key names another method. An atom's number is its place in the cell, and a bonded neighbour is any atom within about 1.3 times the sum of the covalent radii, which at a saddle can be a mere contact. Energies count from the surface before the step, with any arriving gas far away. An imaginary wavenumber is from DFT's curvature along a direction that the optimiser's model gave, so its size is a lower limit. Stiff vibrations are the harmonic ones above 1300 cm⁻¹, of the atoms around the reacting bonds alone. Atoms' moments are Hirshfeld's. A slab's gap and edges are those of the whole thin slab at its k-points, surface states and underside included, so they aren't the material's own. Where a molecule has no bound empty level, its LUMO is a state of its box. The dipole is the whole cell's, and is positive where its positive end is on top.", "in_order": [{"state": "the surface before the step", "is": "a minimum", "lengths_Å": {"C113–H118": 1.1}, "stiff_vibrations_per_cm": [1446, 1469, 1503, 2928, 2968, 3055], "bonded_neighbours_Å": {"C113": "H117 1.09, H118 1.10, H116 1.10, N114 1.44", "H118": "C113 1.10"}, "bader_charges_e": {"C113": 0.4, "H118": -0.01}, "gap_eV": {"r²SCAN+rVV10": 3.81, "HSE06-D3(BJ)": 4.58}, "band_edges_from_the_vacuum_eV": {"r²SCAN+rVV10": {"highest_filled": -4.99, "lowest_empty": -1.18}, "HSE06-D3(BJ)": {"highest_filled": -5.61, "lowest_empty": -1.03}}, "dipole_e_Å": 0.34}, {"state": "the arriving gas", "is": "a molecule of NH₂", "stiff_vibrations_per_cm": [1533, 3361, 3453], "bonded_neighbours_Å": {"N140": "H141 1.03, H142 1.03"}, "bader_charges_e": {"N140": -0.67}, "moments_muB": {"molecule": 1.0, "N140": 0.9}, "homo_lumo_gap_eV": {"r²SCAN+rVV10": 3.94, "HSE06-D3(BJ)": 5.17}}, {"state": "the path's start", "is": "a minimum", "energy_eV": -0.12, "lengths_Å": {"N140–H118": 1.99, "C113–H118": 1.12}, "bonded_neighbours_Å": {"C113": "H117 1.09, H116 1.10, H118 1.12, N114 1.43", "H118": "C113 1.12", "N140": "H141 1.03, H142 1.03"}, "bader_charges_e": {"C113": 0.38, "H118": 0.04, "N140": -0.74, "sum over the atoms from the gas": -0.08}, "moments_muB": {"cell": 1.0, "N140": 0.78}, "gap_eV": {"r²SCAN+rVV10": 1.4, "HSE06-D3(BJ)": 2.23}, "dipole_e_Å": 0.35}, {"state": "the saddle", "is": "a saddle", "energy_eV": -0.11, "lengths_Å": {"N140–H118": 1.63, "C113–H118": 1.16}, "angles_deg": {"C113–H118–N140": 177}, "imaginary_wavenumber_per_cm": 125, "bonded_neighbours_Å": {"C113": "H117 1.09, H116 1.10, H118 1.16, N114 1.42", "H118": "C113 1.16", "N140": "H141 1.02, H142 1.02"}, "bader_charges_e": {"C113": 0.35, "H118": 0.14, "N140": -0.82}, "moments_muB": {"cell": 1.0, "N140": 0.63, "C113": 0.13}, "gap_eV": {"r²SCAN+rVV10": 1.63, "HSE06-D3(BJ)": 2.46}, "dipole_e_Å": 0.17}, {"state": "the path's end", "is": "a minimum", "energy_eV": -1.14, "lengths_Å": {"N140–H118": 1.02, "C113–H118": 2.52}, "bonded_neighbours_Å": {"C113": "H117 1.08, H116 1.08, N114 1.35", "H118": "N140 1.02", "N140": "H141 1.01, H142 1.01, H118 1.02"}, "bader_charges_e": {"C113": 0.36, "H118": 0.36, "N140": -1.07}, "moments_muB": {"cell": 1.0, "C113": 0.44, "N114": 0.17, "Zr112": 0.15}, "gap_eV": {"r²SCAN+rVV10": 1.44, "HSE06-D3(BJ)": 2.13}, "dipole_e_Å": 0.45}, {"state": "the surface after the step", "is": "a minimum", "stiff_vibrations_per_cm": [1493, 3103, 3208], "bonded_neighbours_Å": {"C113": "H117 1.08, H116 1.08, N114 1.36"}, "bader_charges_e": {"C113": 0.38}, "moments_muB": {"cell": 1.0, "C113": 0.46, "N114": 0.17, "Zr112": 0.15}, "gap_eV": {"r²SCAN+rVV10": 1.47, "HSE06-D3(BJ)": 2.15}, "band_edges_from_the_vacuum_eV": {"r²SCAN+rVV10": {"highest_filled": -3.61, "lowest_empty": -2.13}, "HSE06-D3(BJ)": {"highest_filled": -4.01, "lowest_empty": -1.86}}, "dipole_e_Å": 0.34}, {"state": "the leaving gas", "is": "a molecule of NH₃", "lengths_Å": {"N140–H118": 1.01}, "stiff_vibrations_per_cm": [1669, 1670, 3474, 3593, 3593], "bonded_neighbours_Å": {"H118": "N140 1.01", "N140": "H141 1.01, H118 1.01, H142 1.01"}, "bader_charges_e": {"H118": 0.35, "N140": -1.05}, "homo_lumo_gap_eV": {"r²SCAN+rVV10": 6.23, "HSE06-D3(BJ)": 6.76}}]}, "structures": {"about": "Positions in Å of the reacting groups and the atoms that hold them, with the vacuum along +z. The slab is periodic in its plane, so two bonded atoms may be printed a cell apart. The minima and saddles are r²SCAN+rVV10's.", "the path's start": "C113 4.70 10.23 17.19; N114 3.51 10.19 16.39; H116 5.45 9.50 16.85; H117 5.15 11.23 17.19; H118 4.46 9.97 18.25; N140 3.63 9.40 19.97; H141 4.06 8.47 19.96; H142 4.31 9.96 20.50", "the saddle": "C113 4.69 10.28 17.21; N114 3.53 10.20 16.40; H116 5.42 9.49 17.00; H117 5.17 11.26 17.14; H118 4.38 10.14 18.33; N140 3.88 9.99 19.87; H141 4.51 9.23 20.12; H142 4.38 10.82 20.21", "the path's end": "C113 5.06 10.32 16.72; N114 3.74 10.30 16.42; H116 5.60 9.40 16.93; H117 5.55 11.28 16.89; H118 4.26 10.08 19.09; N140 3.71 9.64 19.82; H141 4.24 8.85 20.16; H142 3.67 10.30 20.59"}, "notes_on_the_results": {"doubts": ["The prepared surface is metastable. In r²SCAN+rVV10 the step before also gave a product 0.29 eV lower, in which a further proton or ligand had moved.", "Another proposed path, which might be lower, came to nothing in DFT. It reacted in another way first.", "The radical takes a hydrogen bond from a surface OH neither at the path's start nor at its top saddle. "]}, "run_times": ["search for the lowest product with the learned potential PET-MAD and D3(BJ), 2 runs (142 to 149 atoms): 555 to 1,215 s each on 16 vCPUs (AMD EPYC, Intel Xeon).", "first guesses at the step's saddles with the learned potential PET-MAD and D3(BJ) (149 atoms): 627 s on 16 vCPUs (AMD EPYC).", "relaxations with a learned potential, and not DFT (139 atoms): 58 s on one shared H100.", "checks of the proposed structures with the learned potential PET-MAD and D3(BJ) (149 atoms): 53 s on 8 vCPUs (AMD EPYC).", "r²SCAN+rVV10 relaxation in our DFT code, with the learned potential PET-MAD choosing the steps, 11 runs (112 to 139 atoms): 32 to 1,252 s each on 16 vCPUs (AMD EPYC, Intel Xeon).", "r²SCAN+rVV10 single point in our DFT code, with a search for lower electronic states, 14 runs (112 to 142 atoms): 43 to 412 s each on 16 vCPUs (AMD EPYC, Intel Xeon, Intel Xeon 6975P-C).", "r²SCAN+rVV10 relaxation of a molecule in our DFT code, with the learned potential PET-MAD choosing the steps (37 atoms): 56 s on 16 vCPUs (AMD EPYC).", "r²SCAN+rVV10 single point of a molecule in our DFT code, with a search for lower electronic states (37 atoms): 48 s on 16 vCPUs (AMD EPYC).", "r²SCAN+rVV10 relaxation of a molecule in our DFT code, with the learned potential PET-MAD choosing the steps, 2 runs (3 to 4 atoms): 23 to 37 s each on 8 vCPUs (AMD EPYC).", "r²SCAN+rVV10 single point of a molecule in our DFT code, with a search for lower electronic states, 2 runs (3 to 4 atoms): 21 to 23 s each on 8 vCPUs (AMD EPYC, AMD EPYC 9755).", "r²SCAN+rVV10 search for saddles and their ends in our DFT code, with the learned potential PET-MAD choosing the steps (142 atoms): 23,415 s on 16 vCPUs (Intel Xeon).", "rev-vdW-DF2 single point of a molecule in our DFT code, with a search for lower electronic states, 2 runs (3 to 4 atoms): 17 to 26 s each on 8 vCPUs (AMD EPYC, AMD EPYC 9755).", "RPBE single point of a molecule in our DFT code, with a search for lower electronic states, 2 runs (3 to 4 atoms): 7 to 17 s each on 8 vCPUs (AMD EPYC).", "HSE06-D3(BJ) single point of a molecule in our DFT code, with a search for lower electronic states, 2 runs (3 to 4 atoms): 19 to 20 s each on 8 vCPUs (AMD EPYC).", "ωB97M-V single point of a molecule in our DFT code, with a search for lower electronic states, 2 runs (3 to 4 atoms): 35 to 116 s each on 8 vCPUs (AMD EPYC, AMD EPYC 9755).", "rev-vdW-DF2 single point in our DFT code, with a search for lower electronic states (139 atoms): 42 s on 16 vCPUs (AMD EPYC).", "RPBE single point in our DFT code, with a search for lower electronic states (139 atoms): 24 s on 16 vCPUs (AMD EPYC).", "HSE06-D3(BJ) single point in our DFT code, with a search for lower electronic states (139 atoms): 14 s on one H200.", "ωB97M-V single point in our DFT code, with a search for lower electronic states (139 atoms): 27 s on one H200.", "rev-vdW-DF2 single points on 4 structures in our DFT code, with a search for lower electronic states (142 atoms): 634 s on 16 vCPUs (Intel Xeon).", "RPBE single points on 4 structures in our DFT code, with a search for lower electronic states (142 atoms): 273 s on 16 vCPUs (AMD EPYC).", "HSE06-D3(BJ) single points on 4 structures in our DFT code, with a search for lower electronic states (142 atoms): 55 s on one H100.", "ωB97M-V single points on 4 structures in our DFT code, with a search for lower electronic states (142 atoms): 164 s on one H100.", "r²SCAN+rVV10 force constants by finite differences in our DFT code, 5 runs (138 to 142 atoms): 306 to 1,797 s each on 16 vCPUs (AMD EPYC, Intel Xeon).", "r²SCAN+rVV10 force constants by finite differences in our DFT code, 2 runs (3 to 4 atoms): 61 to 85 s each on 8 vCPUs (AMD EPYC)."]}